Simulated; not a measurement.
{"formula": "Ni2Ge", "space_group": "P-62m", "property": "band gap", "method": {"name": "HSE06, without phonons or spin–orbit coupling", "program": "dft", "known_error": "In our tests HSE06 closed several narrow gaps, of up to 0.3 eV, and an optical one of 0.75 eV. A zero can also be false where the real crystal has a lower symmetry."}, "structure": {"cell": {"a": 6.476, "c": 2.896}, "sites": [["Ni", "3f", 0.3765, 0, 0], ["Ni", "3g", 0.7134, 0, 0.5], ["Ge", "1a", 0, 0, 0], ["Ge", "2d", "1/3", "2/3", 0.5]], "relaxed_in": "r²SCAN", "starting_structure": "a calculated one from the Open Quantum Materials Database"}, "values": {"band_gap_eV": 0.0}, "ground_state": {"method": "r²SCAN", "program": "dft", "energy_above_hull_meV_per_atom": 6, "band_gap_eV": 0.0, "magnetic_order": "none"}, "run_times": {"this_property": ["HSE06 single point with band energies (9 atoms, 225 k-points, bands at 6 k-points): 85 s on 16 vCPUs (Intel Xeon)."]}}